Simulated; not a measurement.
{"formula": "Ag5ZnF8", "space_group": "I-4", "property": "electric field gradients and quadrupole couplings", "method": {"name": "r²SCAN", "program": "dft", "known_error": "In our tests on 74 crystals, none a known magnet or with a U, 83 quadrupole couplings lay typically 10% from the measured ones, but small ones can be far off, and in four salts with nearly degenerate d orbitals Fe's Mössbauer splittings were mostly 1.6 to 3 times too large."}, "notes": ["The gradients are for atoms at rest. Vzz is the tensor's principal value of largest size. A coupling is the size of eQVzz/h, for the isotope's tabulated quadrupole moment Q (Stone, IAEA, INDC(NDS)-0833, 2021). A site's number counts its element's sites in the structure's order.", "The gradients are those of the magnetic state, whose order, uneven filling of the orbitals or slight distortion can give a site a gradient or an asymmetry that the structure's symmetry forbids. Where it makes a site's atoms differ, the largest is given. An NQR line leaves out the hyperfine field of that order, which would split it.", "The remaining notes are on the crystal's structure and ground state.", "r²SCAN can choose the wrong magnetic order, or give one to a crystal that really has none."], "caution": "The crystal's structure or ground state is in some doubt; see the notes after the results.", "values": {"sites": {"Ag1": {"Vzz_1e21_V_per_m2": -5.47, "asymmetry": 0.0}, "Ag2": {"Vzz_1e21_V_per_m2": 6.35, "asymmetry": 0.72}, "Zn": {"Vzz_1e21_V_per_m2": 9.48, "asymmetry": 0.0, "Vzz_axis": "along c", "isotope": "67Zn", "quadrupole_coupling_size_MHz": 28.0, "highest_NQR_line_MHz": 8.39}, "F1": {"Vzz_1e21_V_per_m2": 5.87, "asymmetry": 0.69}, "F2": {"Vzz_1e21_V_per_m2": 8.39, "asymmetry": 0.35}}}, "structure": {"cell": {"a": 6.774, "c": 7.94}, "sites": [["Ag", "2a", 0, 0, 0], ["Ag", "8g", 0.0806, 0.2524, 0.6359], ["Zn", "2c", 0, 0.5, 0.25], ["F", "8g", 0.057, 0.2222, 0.3083], ["F", "8g", 0.0584, 0.3071, 0.9744]], "relaxed_in": "r²SCAN", "starting_structure": "a calculated one from the Alexandria database"}, "ground_state": {"method": "r²SCAN", "program": "dft", "energy_above_hull_meV_per_atom": 26, "magnetic_order": "ferromagnetic", "kind_of_order_is_decided_in_this_method": false}, "notes_on_the_results": {"notes": ["The remaining notes are on the crystal's structure and ground state.", "The crystal's relaxation moved far from the starting structure.", "The magnetic order is undecided, since the lowest states are too close to rank with confidence.", "The gap depends on the order: in r²SCAN and on the same k-points, another state, with opposed spins and no net moment, has a gap that is 0.09 eV wider.", "Without a U, the gap in r²SCAN of a compound with moments on an open d shell can be several times too narrow."]}, "run_times": {"this_property": ["r²SCAN single point with electric field gradients (14 atoms, 192 k-points, spin-polarised): 1.8 min on 4 vCPUs (Intel Xeon)."]}}